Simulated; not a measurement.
{"formula": "YS", "space_group": "Fm-3m", "property": "Bader charges", "method": {"name": "r²SCAN, with Bader's analysis of the density", "program": "our DFT code", "known_error": "In our tests on over 100 crystals, our DFT code's and VASP's mean charges of an element differed by 0.01 e in the median, and by about 0.3 e at most, in perchlorates, where our DFT code's match a calculation with all the electrons."}, "notes": ["A Bader charge is not an oxidation state: in a salt it's usually smaller, and in an alloy it also counts how the atoms share the space.", "Our own script averages the atoms' charges, and gives any maximum of the density on a bond between two like atoms of a non-metal or metalloid to those atoms.", "Electrons between the atoms, as in an electride, count as an atom's unless the density has a maximum there."], "values": {"mean_charges_e": {"Y": 1.73, "S": -1.73}, "mean_basin_volumes_Å3": {"Y": 15.3, "S": 26.9}}, "structure": {"cell": {"a": 5.526}, "sites": [["Y", "4a", 0, 0, 0], ["S", "4b", 0.5, 0.5, 0.5]], "relaxed_in": "r²SCAN", "starting_structure": "a measured one from the Crystallography Open Database"}, "ground_state": {"method": "r²SCAN", "program": "our DFT code", "energy_above_hull_meV_per_atom": 0, "magnetic_order": "none"}, "run_times": {"this_property": ["Our DFT code, r²SCAN single point with Bader charges (2 atoms, 17×17×17 k-mesh): 2 s on 4 vCPUs (AMD EPYC)."]}}